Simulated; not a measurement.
{"formula": "Li2CeBiS4", "space_group": "P2/m", "property": "band gap", "method": {"name": "HSE06, without phonons or spin–orbit coupling", "program": "dft", "known_error": "We have no test on such magnets, and in our tests on 44 magnetic insulators of 3d metals HSE06 missed the measured gap by 0.7 eV on average."}, "notes": ["The least direct gap is taken within one spin.", "Spin–orbit coupling, which is left out, may narrow this gap.", "In our tests on 266 insulators with bismuth, it took 0.45 eV off the gap in the median, and up to 1.7.", "HSE06 with spin–orbit coupling isn't set up here for magnets.", "Coordinates of k are in the reciprocal axes of the conventional cell.", "The remaining notes are on the crystal's structure and ground state.", "r²SCAN leaves the 4f electron of trivalent Ce at the Fermi level, which can make an insulator a metal. A partly filled 4f shell has several states in r²SCAN, and a calculation can end in one that is up to 0.1 eV per atom above the lowest.", "r²SCAN can choose the wrong magnetic order, or give one to a crystal that really has none."], "caution": "The crystal's structure or ground state is in some doubt; see the notes after the results.", "values": {"band_gap_eV": 2.44, "gap_type": "between opposite spins", "valence_top_at": "zone-boundary point k = (0, 0.5, 0)", "conduction_bottom_at": "Γ", "least_direct_gap_eV": 2.84, "least_direct_gap_at": "zone-boundary point k = (0, 0, 0.5)", "band_gap_with_spin_orbit_eV": null}, "structure": {"cell": {"a": 6.68, "b": 4.036, "c": 6.985, "beta": 110.4}, "sites": [["Li", "1a", 0, 0, 0], ["Li", "1f", 0, 0.5, 0.5], ["Ce", "1e", 0.5, 0.5, 0], ["Bi", "1g", 0.5, 0, 0.5], ["S", "2m", 0.2422, 0, 0.7446], ["S", "2n", 0.2401, 0.5, 0.2491]], "relaxed_in": "r²SCAN", "starting_structure": "a calculated one from the Alexandria database"}, "ground_state": {"method": "r²SCAN", "program": "dft", "energy_above_hull_meV_per_atom": 19, "band_gap_eV": 0.7, "magnetic_order": "ferromagnetic", "kind_of_order_is_decided_in_this_method": false}, "notes_on_the_results": {"notes": ["The valence top is in the majority spin, and the conduction bottom in the other.", "HSE06 was started in more than one way, since it can stay in whichever state of an open shell it begins with.", "The run that is given began from a filling of the orbitals that a search in PBEsol+U had found, with a U on the d or f orbitals in its semilocal first stage alone.", "It ends 5.4 meV per atom below the state that HSE06 reaches from r²SCAN's moments alone, on the same structure.", "The remaining notes are on the crystal's structure and ground state.", "The magnetic order is undecided, since the lowest states are too close to rank with confidence.", "The magnetic order is in doubt, since the runs that ranked the orders may have filled the orbitals differently."]}, "run_times": {"this_property": ["HSE06 single point with band energies, 2 runs (8 atoms, 45 k-points, bands at 10 k-points, spin-polarised): 2.6 to 3.5 min each on 16 vCPUs (Intel Xeon).", "PBEsol+U single point (8 atoms, 18 k-points, spin-polarised): 42 s on 4 vCPUs (Intel Xeon).", "PBEsol+U single point (8 atoms, 18 k-points, spin-polarised): 4 s on 16 vCPUs (Intel Xeon).", "PBEsol+U search for the lowest filling of the orbitals (8 atoms, 18 k-points, spin-polarised, light settings): 26 s on 4 vCPUs (Intel Xeon).", "Together these used 1.7 vCPU-hours."]}}